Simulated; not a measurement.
{"formula": "BaSmTcN4", "space_group": "P2_1/m", "property": "effective masses", "method": {"name": "r²SCAN without spin–orbit coupling or phonons, as the bare bands' conductivity masses, averaged over each edge's carriers at 300 K", "program": "Our DFT code and BoltzTraP2 26.3.1", "known_error": "We have no test with 4f electrons in the core, and in our tests against HSE06 with spin–orbit coupling, r²SCAN's mean masses were 8% off for the electrons of 12 semiconductors and 13% off for the holes of nine, which were mostly too light."}, "notes": ["A carrier's mass is the harmonic mean over directions.", "The distance to the next band is the least at one k-point, among the states within 0.1 eV of the edge.", "Real 4f levels, which are left out, can lie within the gap, and then take the place of a band edge.", "Coordinates of k are in the reciprocal axes of the conventional cell.", "The remaining notes are on the crystal's structure and ground state.", "Sm is calculated as trivalent, with its 4f electrons held in the core, so their moment and levels are left out. Its PAW file is pslibrary's, regenerated with an added f projector that was set by agreement with VASP.", "Sm's empty 4f level may really lie below the conduction band, and narrow the gap.", "The gap in r²SCAN is typically 20 to 30% too narrow, by our tests."], "structure": {"cell": {"a": 5.978, "b": 5.861, "c": 7.419, "beta": 106.83}, "sites": [["Ba", "2e", 0.2178, 0.25, 0.4284], ["Sm", "2e", 0.2889, 0.25, 0.9515], ["Tc", "2e", 0.746, 0.25, 0.8287], ["N", "2e", 0.9328, 0.25, 0.0619], ["N", "2e", 0.9323, 0.25, 0.6758], ["N", "4f", 0.4516, 0.5085, 0.207]], "relaxed_in": "r²SCAN", "starting_structure": "a calculated one from the Alexandria database"}, "values": {"electron_mass_mₑ": 1.6, "electron_masses_by_direction_mₑ": {"along b": 0.93, "at 5° from c": 1.6, "at 5° from the normal to the bc plane": 5.5}, "electron_density_of_states_mass_mₑ": 2.5, "effective_density_of_conduction_states_at_300_K_per_cm3": 1e+20, "conduction_bottom_at": "Γ", "distance_to_the_next_conduction_band_eV": 0.5, "hole_mass_mₑ": 2.5, "hole_masses_by_direction_mₑ": {"along b": 1.0, "at 7° from [101]": 7.6, "at 6° from [10−1]": 10}, "hole_density_of_states_mass_mₑ": 3.9, "effective_density_of_valence_states_at_300_K_per_cm3": 1.9e+20, "valence_top_at": "zone-boundary point k = (0.5, 0, 0)", "distance_to_the_next_valence_band_eV": 0.23}, "ground_state": {"method": "r²SCAN", "program": "our DFT code", "energy_above_hull_meV_per_atom": 0, "magnetic_order_without_4f_moments": "none"}, "run_times": {"this_property": ["Our DFT code, r²SCAN single point with band energies, 5 runs (14 atoms, 36 k-points): from 10 s (bands at 63 k-points) to 23 s (bands at 320 k-points) on 16 vCPUs (Intel Xeon), summing to 82 s.", "BoltzTraP2, band interpolation and Boltzmann transport (14 atoms, 6 bands, 567 irreducible k-points): 7 s on 4 vCPUs (AMD EPYC).", "Together these used 22 vCPU-minutes."]}}